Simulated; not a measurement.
{"formula": "SrLaScO4", "space_group": "I4mm", "property": "orbital make-up of the electronic states", "method": {"name": "r²SCAN, with Löwdin's projections of the states", "program": "our DFT code", "known_error": "In our tests on 61 crystals, our DFT code and VASP agreed within 0.05 eV on a centre and 1 point on a share nine times in ten, but another choice of orbitals often changes a share by 10 to 60% of itself, and typically moves a centre by 0.1 eV, or by 0.3 for an early metal's d and 0.7 for a metal's p."}, "notes": ["Our DFT code projects the states on free atoms' orbitals, made orthogonal by Löwdin's method, and our own script averages over energy, so counts and shares are approximate.", "A shell's centre is the mean energy of the middle 80% of its filled states, over all its element's atoms, and its marks are the means around their 10% and 90% points. Its count includes its share of the bonds, so a formally empty shell has one too.", "What a shell has below the lowest energy that is counted, as in the 2s bands of N, O and F, is left out, so its count can be short.", "Energies are from the valence-band top, and states are counted down to −12 eV. A shell may have gaps between its marks, so its centre is a mean and needn't be a level. Weight in a distant band can pull a mark far out, and the centre too.", "The shares of the highest filled and the lowest empty state are means over any states that are degenerate with them. Those within 0.3 eV can differ, since a flatter band nearby can outweigh that state.", "The rest of the states lies in shells that aren't named, such as most elements' outer s, or in no orbital, as between the atoms. Most metals' empty p shells aren't projected on, so their neighbours' counts and shares take in part of that weight.", "The empty d shell of Sr is projected on for the shares, and not for the counts.", "The d shells of Sr, La and Sc are wide enough to take in part of the neighbours' states, so their weight in the filled states can be too high.", "The f shell of La is empty in the free atom, so its count is mixed in from other states, and its weight in the filled states depends much on the projection.", "r²SCAN puts the empty f levels of La too low, so their share of the lowest empty states can be too high.", "The remaining notes are on the crystal's structure and ground state.", "The gap in r²SCAN is typically 20 to 30% too narrow, by our tests."], "structure": {"cell": {"a": 4.031, "c": 12.572}, "sites": [["Sr", "2a", 0, 0, 0], ["La", "2a", 0, 0, 0.2851], ["Sc", "2a", 0, 0, 0.6395], ["O", "2a", 0, 0, 0.4684], ["O", "2a", 0, 0, 0.8126], ["O", "4b", 0, 0.5, 0.1506]], "relaxed_in": "r²SCAN", "starting_structure": "a calculated one from the Materials Project"}, "values": {"filled_shells": {"La 5d": {"electrons_per_atom": 1.2, "centre_eV": -1.88, "lower_mark_eV": -3.0, "upper_mark_eV": -0.8}, "La 4f": {"electrons_per_atom": 0.2, "centre_eV": -1.14, "lower_mark_eV": -2.5, "upper_mark_eV": -0.3}, "Sc 3d": {"electrons_per_atom": 1.2, "centre_eV": -2.28, "lower_mark_eV": -3.1, "upper_mark_eV": -1.1}, "O 2p": {"electrons_per_atom": 5.0, "centre_eV": -1.45, "lower_mark_eV": -2.8, "upper_mark_eV": -0.3}}, "shares_within_0.3_eV_of_the_valence_band_top_percent": {"O 2p": 92, "Sr 4d": 2, "La 5d": 1, "La 4f": 1, "Sc 3d": 1, "the rest": 3}, "shares_within_0.3_eV_of_the_conduction_band_bottom_percent": {"La 5d": 49, "La 4f": 24, "Sr 4d": 20, "O 2p": 3, "Sc 3d": 1, "the rest": 3}, "shares_of_the_highest_filled_state_percent": {"O 2p": 92, "La 5d": 2, "Sr 4d": 2, "the rest": 4}, "shares_of_the_lowest_empty_state_percent": {"La 5d": 52, "Sr 4d": 26, "La 4f": 18, "O 2p": 1, "the rest": 4}}, "ground_state": {"method": "r²SCAN", "program": "our DFT code", "energy_above_hull_meV_per_atom": 42, "magnetic_order": "none"}, "notes_on_the_results": {"notes": ["The remaining notes are on the crystal's structure and ground state.", "Another structure of this formula, one from the Materials Project in space group Cmc2_1, lies 9 meV per atom below the crystal."]}, "run_times": {"this_property": ["Our DFT code, r²SCAN single point with density of states, 2 runs (7 atoms, 7×7×7 k-mesh, 15×15×15 k-mesh for the density of states): 13 to 16 s each on 16 vCPUs (AMD EPYC).", "Of these, the runs added for the analysis of the shells (methods run: r²SCAN) used 3.5 vCPU-minutes.", "Of these, the runs added for the analysis of the band edges (methods run: r²SCAN) used 4.3 vCPU-minutes.", "A calculation may also rest on runs that weren't added for it."]}}